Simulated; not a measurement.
{"series": "Capture at the levels of Sc_Sn in rutile SnO₂", "what_changes": "the charge", "about": "These values are gathered from the members' own records, and the series may have further members that aren't given here. A pair of members is compared in the methods that have both. The methods disagree on it if two put it in opposite orders, each by more than any stated margin, and it's otherwise too close to tell if one is within that margin. Signs are counted likewise. A percentage is null where the mean size is within the margin. Agreement between methods doesn't show that they're right.", "quantities": [{"quantity": "the level above the valence band, in eV", "methods_and_checks": ["DFT, in supercells of 120 to 224 sites, with the screened hybrid HSE06, r²SCAN with 1/ε∞ of exact exchange (DD-r²SCAN), the middle-range hybrid HISS and plain r²SCAN. Each has its own band edges and its own curves, along the line between the two charges' minima. A small v is a vacancy. HSE06's levels passed their lab check, missing 55 measured ones, mostly in Si, Ge and GaN, by 0.13 eV on average (10% of the gap), while HISS's and r²SCAN's failed it. HSE06's differences within a host missed by 0.14 eV, nearly their own mean size, its only three in oxides were about 0.4 eV too shallow, and no gate oxide or silicon nitride was checked."], "members": [{"member": "(+1/0)", "note": "Its own record has further notes. It's outside the gap in r²SCAN.", "HSE06": 0.32, "DD-r²SCAN": 0.97, "HISS": 0.97}, {"member": "(0/-1)", "note": "Its own record has further notes.", "HSE06": 0.58, "DD-r²SCAN": 1.24, "HISS": 1.23, "r²SCAN": 0.11}], "agreement": {"margin": 0.03, "all methods": {"on_each_member's_sign": {"agree": 2, "disagree": 0}, "on_each_pair's_order": {"disagree": 0}}, "DD-r²SCAN against HSE06": {"on_each_member's_sign": {"agree": 2, "disagree": 0}, "on_each_pair's_order": {"disagree": 0}, "mean_difference": 0.655, "mean_absolute_difference_as_percent_of_the_mean_size": 145.6, "mean_absolute_difference_in_changes_between_members_as_percent_of_their_mean_size": 3.8}, "HISS against HSE06": {"on_each_member's_sign": {"agree": 2, "disagree": 0}, "on_each_pair's_order": {"disagree": 0}, "mean_difference": 0.65, "mean_absolute_difference_as_percent_of_the_mean_size": 144.4, "mean_absolute_difference_in_changes_between_members_as_percent_of_their_mean_size": 0.0}}}, {"quantity": "the mean of the two charges' relaxation energies, in eV", "methods_and_checks": ["DFT, in supercells of 120 to 224 sites, with the screened hybrid HSE06, r²SCAN with 1/ε∞ of exact exchange (DD-r²SCAN), the middle-range hybrid HISS and plain r²SCAN. Each has its own band edges and its own curves, along the line between the two charges' minima. A small v is a vacancy. These missed their lab check: 20 in HSE06, mostly in GaN, were too large by 0.17 eV on average (53% of their mean), as an offset and not a factor, though changes within a host were good to 28%."], "members": [{"member": "(+1/0)", "note": "Its own record has further notes. HSE06's and DD-r²SCAN's rest on an extended curve.", "HSE06": 1.2, "DD-r²SCAN": 1.33, "HISS": 1.43}, {"member": "(0/-1)", "note": "Its own record has further notes. HSE06's and DD-r²SCAN's rest on an extended curve.", "HSE06": 1.16, "DD-r²SCAN": 1.3, "HISS": 1.4, "r²SCAN": 0.3}], "agreement": {"margin": 0.03, "all methods": {"on_each_member's_sign": {"agree": 2, "disagree": 0}, "on_each_pair's_order": {"agree": 0, "disagree": 0}}, "DD-r²SCAN against HSE06": {"on_each_member's_sign": {"agree": 2, "disagree": 0}, "on_each_pair's_order": {"agree": 0, "disagree": 0}, "mean_difference": 0.135, "mean_absolute_difference_as_percent_of_the_mean_size": 11.4, "mean_absolute_difference_in_changes_between_members_as_percent_of_their_mean_size": 25.0}, "HISS against HSE06": {"on_each_member's_sign": {"agree": 2, "disagree": 0}, "on_each_pair's_order": {"agree": 0, "disagree": 0}, "mean_difference": 0.235, "mean_absolute_difference_as_percent_of_the_mean_size": 19.9, "mean_absolute_difference_in_changes_between_members_as_percent_of_their_mean_size": 25.0}}}, {"quantity": "the classical barrier to capturing an electron, in eV, where the level is in the gap and the curves give one under 2.5", "methods_and_checks": ["DFT, in supercells of 120 to 224 sites, with the screened hybrid HSE06, r²SCAN with 1/ε∞ of exact exchange (DD-r²SCAN), the middle-range hybrid HISS and plain r²SCAN. Each has its own band edges and its own curves, along the line between the two charges' minima. A small v is a vacancy. These missed their lab check: half of 16 in HSE06 were 0.12 to 2.3 eV where the measured activation energy is under 0.09, so a high one doesn't show that the real capture is slow."], "members": [{"member": "(+1/0)", "note": "Its own record has further notes. HSE06's and DD-r²SCAN's rest on an extended curve."}, {"member": "(0/-1)", "note": "Its own record has further notes. r²SCAN's rests on an extended curve."}]}, {"quantity": "the classical barrier to capturing a hole, in eV, where the level is in the gap and the curves give one under 2.5", "methods_and_checks": ["DFT, in supercells of 120 to 224 sites, with the screened hybrid HSE06, r²SCAN with 1/ε∞ of exact exchange (DD-r²SCAN), the middle-range hybrid HISS and plain r²SCAN. Each has its own band edges and its own curves, along the line between the two charges' minima. A small v is a vacancy. These missed their lab check: half of 16 in HSE06 were 0.12 to 2.3 eV where the measured activation energy is under 0.09, so a high one doesn't show that the real capture is slow."], "members": [{"member": "(+1/0)", "note": "Its own record has further notes. HSE06's and DD-r²SCAN's rest on an extended curve.", "DD-r²SCAN": 0.02, "HISS": 0.04}, {"member": "(0/-1)", "note": "Its own record has further notes. HSE06's, DD-r²SCAN's and HISS's rest on an extended curve.", "HSE06": 0.06, "DD-r²SCAN": 0.0, "HISS": 0.0, "r²SCAN": 0.03}]}]}